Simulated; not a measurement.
{"formula": "HgIn2SnBr4", "space_group": "C2/m", "property": "effective masses", "method": {"name": "r²SCAN+rVV10 without spin–orbit coupling or phonons, as the bare bands' conductivity masses, averaged over each edge's carriers at 300 K", "program": "The DFT code and BoltzTraP2 26.3.1", "known_error": "In our tests against HSE06 with spin–orbit coupling, r²SCAN's mean masses were 8% off for the electrons of 12 semiconductors and 13% off for the holes of nine, which were mostly too light."}, "notes": ["A carrier's mass is the harmonic mean over directions.", "The distance to the next band is the least at one k-point, among the states within 0.1 eV of the edge.", "Spin–orbit coupling on its heavy atoms can change the masses markedly.", "Coordinates of k are in the reciprocal axes of the conventional cell."], "caution": "The crystal's structure or ground state is in some doubt; see the notes after the results.", "values": {"electron_mass_mₑ": 0.34, "electron_masses_by_direction_mₑ": {"along b": 0.29, "at 17° from [101]": 0.32, "at 2° from [10−1]": 0.44}, "electron_density_of_states_mass_mₑ": 0.55, "effective_density_of_conduction_states_at_300_K_per_cm3": 1e+19, "conduction_bottom_at": "zone-boundary point k = (0.5, 0.5, −0.5)", "distance_to_the_next_conduction_band_eV": 1.07, "hole_mass_mₑ": 0.51, "hole_masses_by_direction_mₑ": {"along b": 0.26, "at 14° from [10−1]": 0.6, "at 6° from [101]": 2.8}, "hole_density_of_states_mass_mₑ": 0.9, "effective_density_of_valence_states_at_300_K_per_cm3": 2.1e+19, "valence_top_at": "Γ", "distance_to_the_next_valence_band_eV": 1.23}, "structure": {"cell": {"a": 12.961, "b": 4.463, "c": 9.356, "beta": 112.76}, "sites": [["Hg", "2a", 0, 0, 0], ["In", "4i", 0.3219, 0, 0.81], ["Sn", "2d", 0, 0.5, 0.5], ["Br", "4i", 0.1268, 0, 0.4329], ["Br", "4i", 0.3409, 0, 0.174]], "relaxed_in": "r²SCAN+rVV10", "starting_structure": "a calculated one from the Alexandria database"}, "ground_state": {"method": "r²SCAN+rVV10", "program": "dft", "energy_above_hull_meV_per_atom": 31, "magnetic_order": "none"}, "notes_on_the_results": {"notes": ["The remaining notes are on the crystal's structure and ground state.", "At its size, the gap in r²SCAN+rVV10 is typically 20 to 40% too narrow, by our tests, and can be under half the real one."]}, "run_times": {"this_property": ["r²SCAN+rVV10 single point with band energies, 5 runs (8 atoms, 36 k-points): from 6 s (bands at 69 k-points) to 12 s (bands at 261 k-points) on 16 vCPUs, summing to 37 s.", "r²SCAN+rVV10 single point with band energies (8 atoms, 36 k-points, bands at 33 k-points): 16 s on 4 vCPUs (Intel Xeon).", "BoltzTraP2, band interpolation and Boltzmann transport (8 atoms, 2 bands, 608 irreducible k-points): 24 s on 4 vCPUs (Intel Xeon).", "Together these used 13 vCPU-minutes."]}}